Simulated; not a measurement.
{"formula": "LaVON2", "space_group": "P1", "property": "orbital make-up of the electronic states", "method": {"name": "r²SCAN, with Löwdin's projections of the states", "program": "our DFT code", "known_error": "In our tests on 61 crystals, our DFT code and VASP agreed within 0.05 eV on a centre and 1 point on a share nine times in ten, but another choice of orbitals often changes a share by 10 to 60% of itself, and typically moves a centre by 0.1 eV, or by 0.3 for an early metal's d and 0.7 for a metal's p."}, "notes": ["Our DFT code projects the states on free atoms' orbitals, made orthogonal by Löwdin's method, and our own script averages over energy, so counts and shares are approximate.", "A shell's centre is the mean energy of the middle 80% of its filled states, over all its element's atoms, and its marks are the means around their 10% and 90% points. Its count includes its share of the bonds, so a formally empty shell has one too.", "What a shell has below the lowest energy that is counted, as in the 2s bands of N, O and F, is left out, so its count can be short.", "Energies are from the valence-band top, and states are counted down to −12 eV. A shell may have gaps between its marks, so its centre is a mean and needn't be a level. Weight in a distant band can pull a mark far out, and the centre too.", "The shares of the highest filled and the lowest empty state are means over any states that are degenerate with them. Those within 0.3 eV can differ, since a flatter band nearby can outweigh that state.", "The rest of the states lies in shells that aren't named, such as most elements' outer s, or in no orbital, as between the atoms. Most metals' empty p shells aren't projected on, so their neighbours' counts and shares take in part of that weight.", "The d shell of La is wide enough to take in part of the neighbours' states, so its weight in the filled states can be too high.", "The f shell of La is empty in the free atom, so its count is mixed in from other states, and its weight in the filled states depends much on the projection.", "r²SCAN puts the empty f levels of La too low, so their share of the lowest empty states can be too high.", "The remaining notes are on the crystal's structure and ground state.", "The gap in r²SCAN is typically 20 to 30% too narrow, by our tests."], "values": {"filled_shells": {"La 5d": {"electrons_per_atom": 1.2, "centre_eV": -3.23, "lower_mark_eV": -4.8, "upper_mark_eV": -1.0}, "La 4f": {"electrons_per_atom": 0.2, "centre_eV": -2.07, "lower_mark_eV": -4.1, "upper_mark_eV": -0.5}, "V 3d": {"electrons_per_atom": 3.1, "centre_eV": -3.4, "lower_mark_eV": -4.8, "upper_mark_eV": -1.4}, "O 2p": {"electrons_per_atom": 4.8, "centre_eV": -3.23, "lower_mark_eV": -5.0, "upper_mark_eV": -1.3}, "N 2p": {"electrons_per_atom": 3.9, "centre_eV": -2.6, "lower_mark_eV": -4.4, "upper_mark_eV": -0.6}}, "shares_within_0.3_eV_of_the_valence_band_top_percent": {"N 2p": 74, "O 2p": 9, "La 5d": 6, "V 3d": 6, "La 4f": 3, "the rest": 2}, "shares_within_0.3_eV_of_the_conduction_band_bottom_percent": {"V 3d": 69, "N 2p": 17, "O 2p": 5, "La 5d": 4, "La 4f": 3, "the rest": 2}, "shares_of_the_highest_filled_state_percent": {"N 2p": 77, "O 2p": 8, "La 5d": 8, "V 3d": 3, "La 4f": 2, "the rest": 2}, "shares_of_the_lowest_empty_state_percent": {"V 3d": 65, "N 2p": 22, "O 2p": 4, "La 4f": 4, "La 5d": 4, "the rest": 2}}, "structure": {"cell": {"a": 5.512, "b": 5.473, "c": 9.608, "alpha": 74.09, "beta": 74.76, "gamma": 61.19}, "sites": [["La", "1a", 0, 0, 0], ["La", "1a", 0.2312, 0.2567, 0.2571], ["La", "1a", 0.4592, 0.5146, 0.5199], ["La", "1a", 0.7191, 0.7668, 0.7552], ["V", "1a", 0.0645, 0.1682, 0.6288], ["V", "1a", 0.3819, 0.3614, 0.8989], ["V", "1a", 0.6089, 0.6053, 0.147], ["V", "1a", 0.8407, 0.9005, 0.3903], ["O", "1a", 0.2598, 0.7498, 0.7289], ["O", "1a", 0.3005, 0.2148, 0.7249], ["O", "1a", 0.8347, 0.7189, 0.2123], ["O", "1a", 0.9948, 0.5006, 0.954], ["N", "1a", -0.0156, 0.4924, 0.5011], ["N", "1a", 0.306, 0.7283, 0.2637], ["N", "1a", 0.4571, 0.5292, 0.0028], ["N", "1a", 0.4993, 0.9915, 0.4647], ["N", "1a", 0.4844, 1.0218, 0.0003], ["N", "1a", 0.7856, 0.2355, 0.2286], ["N", "1a", 0.7611, 0.2556, 0.7613], ["N", "1a", 0.9554, 0.0111, 0.5071]], "relaxed_in": "r²SCAN", "starting_structure": "a calculated one from the Open Quantum Materials Database"}, "ground_state": {"method": "r²SCAN", "program": "our DFT code", "energy_above_hull_meV_per_atom": 20, "magnetic_order": "none"}, "run_times": {"this_property": ["Our DFT code, r²SCAN single point with density of states (20 atoms, 108 k-points, 864-point k-mesh for the density of states): 2.1 min on 16 vCPUs (AMD EPYC)."]}}